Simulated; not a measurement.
{"formula": "La2AgSi2", "space_group": "P4/mbm", "property": "plasma frequency and Fermi velocity", "method": {"name": "r²SCAN", "program": "The DFT code and BoltzTraP2 26.3.1", "known_error": "In our tests on 28 metals, its plasma frequencies missed the measured ones by 13% in the median and were mostly too high, most of all in the magnets Fe and FeSn, at 1.7 and 2.6 times the measured."}, "notes": ["BoltzTraP2 interpolated the bands from 560 irreducible k-points. The sums over the Fermi surface are at 300 K, without spin–orbit coupling. The plasma frequency is Drude's, unscreened. All electrons are taken to have one mean free path λ, which isn't calculated. Correlations that make electrons heavier are left out."], "structure": {"cell": {"a": 7.38, "c": 4.512}, "sites": [["La", "4g", 0.1791, 0.6791, 0], ["Ag", "2b", 0, 0, 0.5], ["Si", "4h", 0.3853, 0.8853, 0.5]], "relaxed_in": "r²SCAN", "starting_structure": "a calculated one from the Alexandria database"}, "values": {"plasma_frequency_eV": 3.21, "rms_fermi_velocity_1e5_m_per_s": 4.04, "resistivity_times_mean_free_path_1e-16_ohm_m2": 20.7, "lowest_plasma_frequency_eV": 2.23, "highest_plasma_frequency_eV": 3.6, "resistivity_times_mean_free_path_along_best_axis_1e-16_ohm_m2": 17.6, "resistivity_times_mean_free_path_along_worst_axis_1e-16_ohm_m2": 32.0}, "ground_state": {"method": "r²SCAN", "program": "dft", "energy_above_hull_meV_per_atom": 79, "magnetic_order": "none"}, "notes_on_the_results": {"notes": ["The plasma frequency is 3.60 eV in the ab plane and 2.23 along c, with a root mean square of 3.21. On their own k-mesh, these sums have 0.59 states per eV and atom at the Fermi level.", "The resistivity times λ is 17.6 × 10⁻¹⁶ Ω m² in the ab plane and 32.0 along c, with a harmonic mean of 20.7.", "The remaining notes are on the crystal's structure and ground state.", "Another structure of this formula, one from Alexandria in space group C2/m, lies 52 meV per atom below the crystal."]}, "run_times": {"this_property": ["r²SCAN single point with band energies (10 atoms, 180 k-points, bands at 42 k-points): 16 s on 4 vCPUs (AMD EPYC).", "r²SCAN single point with band energies, 6 runs (10 atoms, 180 k-points): from 8 s (bands at 100 k-points) to 16 s (bands at 320 k-points) on 16 vCPUs (AMD EPYC), summing to 73 s.", "BoltzTraP2, band interpolation and Boltzmann transport, 4 runs (10 atoms, 6 bands): from 3 s (42 irreducible k-points) to 5 s (560 irreducible k-points) on 4 vCPUs (AMD EPYC), summing to 16 s.", "Together these used 22 vCPU-minutes."]}}